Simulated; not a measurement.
{"formula": "Nb2Mn3Pt", "space_group": "P6_3/mmc", "property": "magnetic ground state among collinear orders", "method": {"name": "r²SCAN", "program": "dft", "known_error": "On metals of V to Ni other than oxides and halides in our tests, it told rightly whether a magnet has a net moment or is an antiferromagnet in 82 of 96, made strong magnets' net moments 14% too large on average, and gave moments to 13 of 22 that have no magnetic order. Its competing phases and elements may have used any of our builds. Put on one zero, their energies agreed within 0.13 meV per atom in nine of ten, but about one magnetic run in fifty ended in another state."}, "notes": ["The moments are spins alone, and a site's is that within a sphere whose radius is about 0.4 of its atom's shortest bond.", "The values with spin–orbit coupling rest on a further run, with no atom moved and the spins started along c. All the others leave it out.", "Plain r²SCAN's moments in the antiferromagnetic metals that we tested were about right where the measured ones are large, but 1 to 2 μB too high where those are about 2 μB or less. Plain r²SCAN also gives moments, small or large, to many metals that have no magnetic order.", "r²SCAN's large moments on Mn made several metals' volumes over 5% too large in our tests."], "caution": "Some of these results are doubtful; see the notes after them.", "structure": {"cell": {"a": 5.049, "c": 8.276}, "sites": [["Nb", "4f", "1/3", "2/3", 0.0637], ["Mn", "6h", 0.8274, 0.6548, 0.25], ["Pt", "2a", 0, 0, 0]], "relaxed_in": "r²SCAN", "starting_structure": "a calculated one from the Alexandria database"}, "values": {"magnetic_order": "antiferromagnetic", "kind_of_order_is_decided_in_this_method": true, "net_moment_μB_per_formula_unit": 0.0, "site_moments_μB": {"Nb": [0.2, -0.2], "Mn": [3.22, -3.22, 3.19, -3.19, 3.09, -3.09], "Pt": [0.05, -0.05]}, "with_spin_orbit": {"sizes_of_spin_moments_μB": {"Nb": 0.2, "Mn": {"from": 3.08, "to": 3.21}}}, "without_it_on_the_same_k_points": {"sizes_of_spin_moments_μB": {"Nb": 0.2, "Mn": {"from": 3.09, "to": 3.22}}}, "list_of_orders": [{"order": "the ground state's order (spins opposed in 2/3 of the Mn–Mn pairs at 2.43 Å, 2/3 at 2.62 Å, 1/3 at 4.38 Å and 2/3 at 4.40 Å)", "energy_meV_per_magnetic_atom": -152}, {"order": "spins opposed in 2/3 of the Mn–Mn pairs at 2.43 Å, 2/3 at 2.62 Å, 2/3 at 4.38 Å and 1/3 at 4.40 Å", "energy_meV_per_magnetic_atom": -142}, {"order": "spins opposed in 2/3 of the Mn–Mn pairs at 2.43 Å, 2/3 at 2.62 Å, 1/3 at 4.38 Å and 1/3 at 4.40 Å", "energy_meV_per_magnetic_atom": -126}, {"order": "spins opposed in 2/3 of the Mn–Mn pairs at 2.43 Å, 2/3 at 2.62 Å, 2/3 at 4.38 Å and 2/3 at 4.40 Å", "energy_meV_per_magnetic_atom": -111}, {"order": "parallel spins on Mn with Nb opposed", "energy_meV_per_magnetic_atom": 0}]}, "ground_state": {"method": "r²SCAN", "program": "dft", "energy_above_hull_meV_per_atom": 37}, "notes_on_the_results": {"notes": ["By their coarse meshes of k-points, the list's energies can be several meV off.", "Spins are opposed in 2/3 of the Mn–Mn pairs at 2.43 Å and in 2/3 at 2.61 Å.", "This is the lowest state found from 28 collinear starts. The list's distances and energies, per Mn, are from rougher runs with fewer k-points, on one structure close to the final one. With the two compared states relaxed and with the full k-points, this state lies 170 meV per Mn below the state whose large Mn spins are parallel. The list leaves out further states, from −89 up.", "By our own fit to the orders' energies, the couplings compete. So a non-collinear order, which this search leaves out, may be lower.", "In its magnetic order, a distortion strains the crystal by up to 1.2% and shifts atoms by up to 0.09 Å, which is averaged out in the structure that is given."]}}